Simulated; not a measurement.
{"formula": "TaMn3Rh4", "space_group": "P4/mmm", "property": "Bader charges", "method": {"name": "r²SCAN, with Bader's analysis of the density", "program": "our DFT code", "known_error": "In our tests on over 100 crystals, our DFT code's and VASP's mean charges of an element differed by 0.01 e in the median, and by about 0.3 e at most, in perchlorates, where our DFT code's match a calculation with all the electrons."}, "notes": ["A Bader charge is not an oxidation state: in a salt it's usually smaller, and in an alloy it also counts how the atoms share the space.", "Our own script averages the atoms' charges, and gives any maximum of the density on a bond between two like atoms of a non-metal or metalloid to those atoms.", "Electrons between the atoms, as in an electride, count as an atom's unless the density has a maximum there.", "The values leave out spin–orbit coupling.", "The remaining notes are on the crystal's structure and ground state.", "r²SCAN can give a metal moments that are too large, or that the real one lacks, and can choose the wrong order.", "r²SCAN's large moments on Mn made several metals' volumes over 5% too large in our tests."], "structure": {"cell": {"a": 4.35, "c": 6.162}, "sites": [["Ta", "1a", 0, 0, 0], ["Mn", "1b", 0, 0, 0.5], ["Mn", "1c", 0.5, 0.5, 0], ["Mn", "1d", 0.5, 0.5, 0.5], ["Rh", "4i", 0, 0.5, 0.2482]], "relaxed_in": "r²SCAN", "starting_structure": "a calculated one from the Alexandria database"}, "values": {"mean_charges_e": {"Ta": 1.49, "Mn": 0.79, "Rh": -0.97}, "mean_basin_volumes_Å3": {"Ta": 12.7, "Mn": 10.7, "Rh": 17.9}}, "ground_state": {"method": "r²SCAN", "program": "our DFT code", "energy_above_hull_meV_per_atom": 0, "magnetic_order": "ferromagnetic"}, "run_times": {"this_property": ["Our DFT code, r²SCAN single point with Bader charges (8 atoms, 720 k-points, spin-polarised): 75 s on 4 vCPUs (AMD EPYC)."]}}